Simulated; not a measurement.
{"material": "ZrAg on Ge(001)", "family": "metallic compounds on silicon and germanium", "design": {"semiconductor": "Ge", "face": "(001)", "contact": "ZrAg"}, "name": "ZrAg on Ge(001)", "semiconductor": "Ge", "semiconductor_face": "(001)", "contact": "ZrAg", "contact_structure": "relaxed from COD 1509569", "contact_space_group": "P4/nmm", "spin": "none, so any magnetic order is left out", "terminating_element": null, "segregated_element": null, "method": "Periodic cells of alternating semiconductor and contact, each with two interfaces and its own orientation of the contact, which takes the strain. The learned potential PET-MAD chose each cell's endings and arrangement. Our DFT code then relaxed all but the semiconductor's middle in r²SCAN (PAW, 480 eV). A barrier joins r²SCAN's Fermi level to the bulk's HSE06 band edges through the electrostatic potential in that middle, with spin–orbit coupling in the valence edge. It and the interface energy are means of the cell's two interfaces. The interface energy is against the bulk semiconductor and the strained contact, whose strain energy is the learned potential's, at the chemical potentials given, which are in the middle of any range that is left free, and against the pure element for any added atoms. That with no reservoir has each cell at the potentials that favour it least, of those that the two crystals allow. A relaxation has settled once its forces are under 0.12 eV/Å and the next step promises under 0.03 eV, or once they are under 0.35 eV/Å and two steps have gained under 0.03 eV.", "check_against_measurements": {"summary": "This method failed its comparison with measurements on such contacts. Against published barriers of 12 compound contacts on Si and Ge, half of them sputtered nitrides and most with one reading, it was 0.30 eV off (root mean square). The difference between two contacts was 0.36 eV off, which is worse than the 0.26 eV of predicting none, and had the right sign in only 7 of 18 pairs that differ by 0.2 eV or more. Three of the nitrides, including the worst miss, had an amorphous layer at the interface, which the calculation lacks, but it fails without them too. SiGe and interface energies are unchecked. So these values are this method's, and aren't known to be a real contact's.", "properties": {}}, "known_limit": "In the comparison with measurements, six of the seven contacts on Ge whose electron barriers were calculated under 0.35 eV measure 0.49 to 0.60 eV. So a low calculated electron barrier on Ge, or a high one for holes, is probably not a real contact's.", "notes": ["every interface is clean and at 0 K; the search lets the outer 3 to 4 Å of each crystal mix, which for a reactive metal can take up most or all of the contact, as that may be only 11 Å thick", "the search is short and can miss the lowest arrangement, and the barriers have no image lowering or band bending", "the k-mesh is shifted to leave out the zone's centre, so states at a band's very edge aren't sampled; a negative barrier means that the Fermi level lies in the band, and its size is rough", "VASP supplied the band edges' small steps from the k-mesh to the true extrema, and the spin–orbit shift"], "caution": "Some of these results are doubtful; see the notes after them.", "electron_barrier_eV": 0.51, "hole_barrier_eV": 0.14, "hse06_band_gap_eV": 0.65, "interface_energy_J_per_m2": -0.72, "interface_energy_with_no_reservoir_J_per_m2": -0.49, "values_are": "means over the cells", "cells_without_a_result": 0, "barrier_standard_error_eV": 0.14, "barrier_standard_error_is": "from the 0.14 eV by which such a contact's cells usually scatter", "chemical_potentials_against_the_elements_eV": {"Ge": 0.0, "Zr": -0.13, "Ag": -0.13}, "cells": [{"contact_face": "(001)", "contact_strains_percent": [3.2, 3.2], "area_angstrom2": 64.4, "formula": "Ag20Ge66Zr34", "electron_barrier_eV": 0.51, "hole_barrier_eV": 0.14, "interface_energy_J_per_m2": -0.72, "rough_electron_barriers_at_the_semiconductors_upper_and_lower_faces_from_the_field_in_its_middle_eV": [0.43, 0.59], "depth_of_the_deepest_atom_whose_bonding_differs_from_the_bulks_angstrom": 4.3, "k_mesh": [4, 4, 1], "largest_force_eV_per_angstrom": 0.189, "relaxation_settled": true, "thickest_mixed_layer_angstrom": 2.4, "contact_atoms": 54, "contact_atoms_over_3.6_angstrom_from_the_semiconductors": 30, "structure_from_the_learned_potential": {"lattice_angstrom": [[8.027, 0.0, 0.0], [0.0, 8.027, 0.0], [-3.859, 2.247, 39.885]], "species": ["Zr", "Zr", "Zr", "Zr", "Zr", "Zr", "Zr", "Zr", "Zr", "Zr", "Ge", "Ge", "Ge", "Ge", "Ge", "Ge", "Ge", "Ge", "Zr", "Zr", "Ge", "Ge", "Ge", "Ge", "Ge", "Ge", "Ge", "Ge", "Ge", "Ge", "Ge", "Ge", "Ge", "Ge", "Ge", "Ge", "Ge", "Ge", "Ge", "Ge", "Ge", "Ge", "Ge", "Ge", "Ge", "Ge", "Ge", "Ge", "Ge", "Ge", "Ge", "Ge", "Ge", "Ge", "Ge", "Ge", "Ge", "Ge", "Ge", "Ge", "Ge", "Ge", "Ge", "Ge", "Ge", "Ge", "Ge", "Ge", "Zr", "Zr", "Ge", "Ge", "Ge", "Ge", "Ge", "Ge", "Ge", "Ge", "Ge", "Ge", "Zr", "Zr", "Zr", "Zr", "Zr", "Zr", "Zr", "Zr", "Zr", "Zr", "Ag", "Ag", "Ag", "Ag", "Ag", "Ag", "Ag", "Ag", "Ag", "Ag", "Zr", "Zr", "Zr", "Zr", "Zr", "Zr", "Zr", "Zr", "Zr", "Zr", "Ag", "Ag", "Ag", "Ag", "Ag", "Ag", "Ag", "Ag", "Ag", "Ag"], "cartesian_positions_angstrom": [[5.614, 4.324, -14.97], [7.184, 1.115, -14.923], [3.986, 7.53, -14.943], [2.383, 2.692, -14.938], [0.79, 5.934, -14.928], [7.995, 3.513, -13.132], [3.184, 5.096, -13.102], [6.427, 6.722, -13.068], [1.619, 0.283, -12.988], [4.768, 1.941, -12.918], [5.578, 4.357, -12.138], [7.251, 1.104, -12.108], [4.06, 7.482, -12.113], [0.779, 5.852, -12.032], [2.312, 2.738, -12.049], [6.635, 5.608, -10.26], [2.612, 6.333, -10.41], [5.95, 1.884, -10.143], [8.202, 7.78, -9.958], [3.242, 1.124, -10.041], [2.17, 3.493, -8.698], [5.547, 7.719, -8.894], [6.208, 3.825, -8.6], [1.723, 0.884, -7.925], [0.183, 3.927, -7.188], [4.106, 4.003, -7.211], [3.898, 0.075, -7.047], [7.62, 7.995, -7.105], [3.998, 6.004, -5.732], [4.067, 2.078, -5.648], [0.004, 5.965, -5.733], [-0.033, 1.993, -5.68], [6.02, 2.007, -4.257], [6.02, 6.02, -4.257], [2.007, 2.007, -4.257], [2.007, 6.02, -4.257], [6.02, 4.013, -2.838], [6.02, 8.027, -2.838], [2.007, 4.013, -2.838], [2.007, 8.027, -2.838], [0.0, 0.0, -1.419], [0.0, 4.013, -1.419], [4.013, 0.0, -1.419], [4.013, 4.013, -1.419], [0.0, 2.007, 0.0], [0.0, 6.02, 0.0], [4.013, 2.007, 0.0], [4.013, 6.02, 0.0], [2.007, 6.02, 1.419], [2.007, 2.007, 1.419], [6.02, 6.02, 1.419], [6.02, 2.007, 1.419], [2.007, 8.027, 2.838], [2.007, 4.013, 2.838], [6.02, 8.027, 2.838], [6.02, 4.013, 2.838], [4.013, 4.013, 4.257], [4.013, 0.0, 4.257], [8.027, 4.013, 4.257], [8.027, 0.0, 4.257], [3.958, 6.036, 5.665], [4.055, 2.01, 5.693], [7.874, 6.035, 5.673], [8.132, 1.966, 5.75], [1.866, 6.464, 6.884], [6.121, 2.091, 7.147], [5.905, 6.136, 7.194], [2.1, 1.305, 7.12], [3.087, 7.326, 9.014], [4.066, 2.194, 8.906], [5.878, 8.067, 8.735], [5.598, 4.474, 9.022], [2.602, 4.597, 9.432], [7.745, 3.042, 9.469], [0.56, 0.423, 9.504], [4.247, 5.748, 11.051], [2.533, 1.066, 11.073], [7.259, 7.309, 11.205], [0.955, 4.131, 11.292], [5.751, 2.521, 11.133], [1.731, 6.575, 11.961], [4.908, 0.147, 12.006], [3.371, 3.368, 12.164], [8.134, 1.722, 12.157], [6.574, 4.932, 12.129], [4.136, 5.787, 13.948], [2.548, 0.922, 13.952], [7.337, 7.356, 14.019], [0.952, 4.172, 14.046], [5.75, 2.532, 13.998], [1.749, 6.592, 15.521], [6.534, 4.95, 15.53], [3.365, 3.356, 15.519], [8.172, 1.736, 15.526], [4.923, 0.138, 15.52], [0.939, 4.161, 16.996], [5.76, 2.539, 16.985], [2.543, 0.963, 16.976], [7.349, 7.364, 16.987], [4.143, 5.762, 16.972], [1.739, 6.57, 18.521], [6.55, 4.951, 18.527], [3.349, 3.354, 18.526], [8.162, 1.747, 18.53], [4.946, 0.14, 18.523], [0.939, 4.16, 20.408], [5.75, 2.547, 20.409], [2.542, 0.95, 20.406], [7.354, 7.364, 20.403], [4.147, 5.764, 20.403], [1.741, 6.575, 21.946], [6.557, 4.956, 21.948], [3.344, 3.365, 21.955], [8.158, 1.748, 21.951], [4.95, 0.145, 21.953], [0.931, 4.158, 23.416], [5.742, 2.554, 23.417], [2.553, 0.968, 23.409], [7.351, 7.361, 23.407], [4.158, 5.765, 23.401]]}, "structure_relaxed_in_r2scan": {"lattice_angstrom": [[8.027, 0.0, 0.0], [0.0, 8.027, 0.0], [-3.923, 2.164, 39.951]], "species": ["Zr", "Zr", "Zr", "Zr", "Zr", "Zr", "Zr", "Zr", "Zr", "Zr", "Ge", "Ge", "Ge", "Ge", "Ge", "Ge", "Ge", "Ge", "Zr", "Zr", "Ge", "Ge", "Ge", "Ge", "Ge", "Ge", "Ge", "Ge", "Ge", "Ge", "Ge", "Ge", "Ge", "Ge", "Ge", "Ge", "Ge", "Ge", "Ge", "Ge", "Ge", "Ge", "Ge", "Ge", "Ge", "Ge", "Ge", "Ge", "Ge", "Ge", "Ge", "Ge", "Ge", "Ge", "Ge", "Ge", "Ge", "Ge", "Ge", "Ge", "Ge", "Ge", "Ge", "Ge", "Ge", "Ge", "Ge", "Ge", "Zr", "Zr", "Ge", "Ge", "Ge", "Ge", "Ge", "Ge", "Ge", "Ge", "Ge", "Ge", "Zr", "Zr", "Zr", "Zr", "Zr", "Zr", "Zr", "Zr", "Zr", "Zr", "Ag", "Ag", "Ag", "Ag", "Ag", "Ag", "Ag", "Ag", "Ag", "Ag", "Zr", "Zr", "Zr", "Zr", "Zr", "Zr", "Zr", "Zr", "Zr", "Zr", "Ag", "Ag", "Ag", "Ag", "Ag", "Ag", "Ag", "Ag", "Ag", "Ag"], "cartesian_positions_angstrom": [[5.653, 4.429, -15.03], [7.206, 1.23, -14.987], [4.025, 7.65, -15.019], [2.445, 2.794, -15.025], [0.843, 6.045, -15.036], [8.035, 3.598, -13.183], [3.232, 5.205, -13.152], [6.465, 6.825, -13.169], [1.666, 0.372, -13.044], [4.816, 2.075, -12.952], [5.631, 4.472, -12.18], [7.304, 1.169, -12.147], [4.131, 7.626, -12.168], [0.79, 5.933, -12.165], [2.361, 2.844, -12.189], [6.693, 5.607, -10.231], [2.62, 6.549, -10.571], [5.918, 1.868, -10.162], [8.183, 7.807, -10.031], [3.214, 1.306, -10.157], [2.074, 3.45, -8.661], [5.628, 7.746, -8.816], [6.156, 3.798, -8.606], [1.763, 0.807, -8.014], [0.118, 3.928, -7.178], [4.045, 3.993, -7.225], [3.904, 0.052, -7.032], [7.678, 7.998, -7.082], [4.002, 5.976, -5.719], [4.06, 2.08, -5.661], [0.004, 5.956, -5.722], [-0.032, 2.002, -5.667], [6.02, 2.007, -4.257], [6.02, 6.02, -4.257], [2.007, 2.007, -4.257], [2.007, 6.02, -4.257], [6.02, 4.013, -2.838], [6.02, 8.027, -2.838], [2.007, 4.013, -2.838], [2.007, 8.027, -2.838], [0.0, 0.0, -1.419], [0.0, 4.013, -1.419], [4.013, 0.0, -1.419], [4.013, 4.013, -1.419], [0.0, 2.007, 0.0], [0.0, 6.02, 0.0], [4.013, 2.007, 0.0], [4.013, 6.02, 0.0], [2.007, 6.02, 1.419], [2.007, 2.007, 1.419], [6.02, 6.02, 1.419], [6.02, 2.007, 1.419], [2.007, 8.027, 2.838], [2.007, 4.013, 2.838], [6.02, 8.027, 2.838], [6.02, 4.013, 2.838], [4.013, 4.013, 4.257], [4.013, 0.0, 4.257], [8.027, 4.013, 4.257], [8.027, 0.0, 4.257], [3.984, 6.034, 5.68], [4.138, 2.016, 5.697], [7.891, 6.026, 5.669], [8.164, 1.958, 5.749], [1.877, 6.454, 6.879], [6.2, 2.001, 7.24], [5.939, 6.136, 7.221], [2.16, 1.339, 7.064], [3.049, 7.402, 8.964], [4.032, 2.233, 8.919], [5.782, 8.028, 8.809], [5.596, 4.494, 9.054], [2.561, 4.633, 9.452], [7.663, 2.987, 9.526], [0.588, 0.436, 9.504], [4.179, 5.808, 11.005], [2.509, 1.111, 11.075], [7.185, 7.343, 11.099], [0.892, 4.175, 11.284], [5.678, 2.547, 11.17], [1.664, 6.62, 11.898], [4.853, 0.176, 12.04], [3.322, 3.433, 12.154], [8.087, 1.758, 12.137], [6.512, 4.983, 12.102], [4.088, 5.84, 13.937], [2.501, 0.939, 13.954], [7.304, 7.399, 13.994], [0.902, 4.231, 14.026], [5.703, 2.584, 14.005], [1.703, 6.614, 15.516], [6.498, 4.996, 15.497], [3.308, 3.387, 15.489], [8.13, 1.784, 15.491], [4.903, 0.18, 15.497], [0.904, 4.183, 17.008], [5.721, 2.576, 17.007], [2.511, 0.99, 16.993], [7.32, 7.399, 17.0], [4.115, 5.789, 16.987], [1.712, 6.597, 18.537], [6.526, 4.979, 18.538], [3.317, 3.382, 18.54], [8.131, 1.778, 18.541], [4.918, 0.171, 18.538], [0.912, 4.19, 20.384], [5.719, 2.574, 20.385], [2.514, 0.976, 20.382], [7.334, 7.387, 20.377], [4.121, 5.788, 20.376], [1.728, 6.599, 21.916], [6.527, 4.986, 21.913], [3.318, 3.385, 21.923], [8.13, 1.775, 21.92], [4.922, 0.162, 21.916], [0.919, 4.186, 23.414], [5.702, 2.586, 23.425], [2.523, 0.99, 23.426], [7.346, 7.387, 23.414], [4.134, 5.777, 23.421]]}}], "notes_on_the_results": {"notes": ["in its cell the two crystals have mixed, so the interface isn't abrupt: the barrier there is that of the mixed layer found, and not of the contact's own crystal and face, and the interface energy includes the heat of that reaction, as far as this thin cell and short search let it go", "the search could add or remove atoms at the chemical potentials given, as if from a reservoir, and the interface energy includes what that gained; had the two crystals been their only source, with pure elements left over, the same cells would give −0.49 J/m², or less if those elements reacted in turn"]}, "run_times": ["structure search with the learned potential PET-MAD (120 atoms): 408 s on 16 vCPUs (AMD EPYC).", "r²SCAN relaxation in our DFT code (120 atoms): 309 s on 16 vCPUs (AMD EPYC).", "r²SCAN single point in our DFT code (120 atoms): 760 s on 16 vCPUs (AMD EPYC)."]}